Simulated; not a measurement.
{"formula": "Y8PtSb3Te4", "space_group": "R-3m", "property": "magnetic moments under pressure", "method": {"name": "r²SCAN+rVV10, from cells of slightly less and more volume with the shape and atoms relaxed, at 0 K", "program": "dft", "known_error": "In our tests of r²SCAN on three strongly magnetic metals, the net moment's fall with pressure was within 12% of the measured one in two of them, but three times too small in YFe₂, and in 29 crystals whose d ln m/d ln V was 1 or more, another meta-GGA found no magnetic order in half, and typically differed by a factor of two in the rest."}, "notes": ["The values leave out spin–orbit coupling."], "caution": "The crystal's structure or ground state is in some doubt; see the notes after the results.", "structure": {"cell": {"a": 8.663, "c": 21.413}, "sites": [["Y", "6c", 0, 0, 0.254], ["Y", "18h", 0.1562, 0.8438, 0.0753], ["Pt", "3a", 0, 0, 0], ["Sb", "9e", 0.5, 0, 0], ["Te", "3b", 0, 0, 0.5], ["Te", "9d", 0.5, 0, 0.5]], "relaxed_in": "r²SCAN+rVV10", "starting_structure": "a calculated one from the Alexandria database"}, "values": {"log_moment_slope_with_log_volume": 1.68, "hydrostatic_bulk_modulus_GPa": 63.0}, "ground_state": {"method": "r²SCAN+rVV10", "program": "dft", "energy_above_hull_meV_per_atom": 37, "magnetic_order": "ferromagnetic", "kind_of_order_is_decided_in_this_method": false}, "notes_on_the_results": {"notes": ["With 2% less and more volume (steps of 0.02 in ln V), and the shape and atoms relaxed, in the same magnetic order, the pressure changes by +1.31 and −1.21 GPa, which is a bulk modulus of 63.0 GPa. Each 1% of volume changes a by 0.33% and c by 0.35%.", "The integral of the spin density's size, which is 0.12 μB per atom, changes by −3.95% when squeezed and by +2.75% when stretched, so d ln m/d ln V is 1.68. The net moment changes by −0.044 and +0.024 μB per formula unit.", "The remaining notes are on the crystal's structure and ground state.", "The magnetic order is undecided, since a rougher run with opposed spins, which are slight within the atomic spheres, ended near or below parallel spins and wasn't followed up. DFT often gives a metal weak moments that the real one lacks, so this one's may not be real.", "Spin–orbit coupling takes the ground state's density of states at the Fermi level from 0.36 to 0.48 per eV per atom."]}, "run_times": {"this_property": ["r²SCAN+rVV10 relaxation in a fixed cell, 5 runs (16 atoms, 6×6×6 k-mesh, spin-polarised): from 57 s (2 steps) to 1.7 min (3 steps) on 16 vCPUs (Intel Xeon), summing to 5.9 min."]}}